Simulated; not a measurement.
{"formula": "Li4Np3TiS8", "space_group": "R-3m", "property": "magnetic ground state among collinear orders", "method": {"name": "r²SCAN", "program": "dft", "known_error": "On compounds of Ce, Yb and the actinides in our tests, it told rightly whether a magnet has a net moment or is an antiferromagnet in 29 of 41, and gave moments to 30 of 43 that have no magnetic order."}, "notes": ["The moments are spins alone, and a site's is that within a sphere whose radius is about 0.4 of its atom's shortest bond.", "A label such as S1 counts that element's sites, in the structure's order.", "The values with spin–orbit coupling rest on a further run, with no atom moved and the spins started along c. All the others leave it out. A small change in an actinide's spin doesn't show that the coupling matters little.", "The polarisation is averaged over about 0.1 eV.", "A partly filled 5f shell has several states in r²SCAN, and a calculation can end in one that is up to 0.1 eV per atom above the lowest, with another gap and another ranking of the magnetic orders.", "The moments on neptunium are the spins alone, without the orbital moment, which opposes the spin and is usually as large or larger. The real moments on neptunium, and their order, may be quite different, or they may vanish.", "r²SCAN can give a metal moments that are too large, or that the real one lacks, and can choose the wrong order."], "caution": "Some of these results are doubtful; see the notes after them.", "values": {"magnetic_order": "ferromagnetic", "kind_of_order_is_decided_in_this_method": true, "net_moment_μB_per_formula_unit": 13.0, "magnetisation_T": 0.47, "site_moments_μB": {"Np": 3.55, "Ti": 1.02, "S1": -0.04, "S2": -0.03}, "spin_polarisation_at_fermi_level_percent": 100, "whole_band_gap_of_the_insulating_spin_eV": 2.7, "with_spin_orbit": {"sizes_of_spin_moments_μB": {"Np": 3.38, "Ti": 1.07}, "net_spin_moment_μB_per_formula_unit": 12.61}, "without_it_on_the_same_k_points": {"sizes_of_spin_moments_μB": {"Np": 3.54, "Ti": 1.04}, "net_spin_moment_μB_per_formula_unit": 13.0}, "list_of_orders": [{"order": "parallel spins", "energy_meV_per_magnetic_atom": 0}, {"order": "spins opposed in 1/3 of the Np–Np pairs at 3.89 Å, 1/3 of the Np–Ti pairs at 3.89 Å and 1/3 of the Np–Np pairs at 6.58 Å", "energy_meV_per_magnetic_atom": 7.3}, {"order": "spins opposed in 2/3 of the Np–Np pairs at 3.89 Å, 2/3 of the Np–Ti pairs at 3.89 Å and 2/3 of the Np–Np pairs at 6.58 Å", "energy_meV_per_magnetic_atom": 10.3}, {"order": "Np opposed to Ti (spins opposed in none of the Np–Np pairs at 3.89 Å, all of the Np–Ti pairs at 3.89 Å and none of the Np–Np pairs at 6.58 Å)", "energy_meV_per_magnetic_atom": 30}]}, "structure": {"cell": {"a": 7.79, "c": 18.546}, "sites": [["Li", "3a", 0, 0, 0], ["Li", "9e", 0.5, 0, 0], ["Np", "9d", 0.5, 0, 0.5], ["Ti", "3b", 0, 0, 0.5], ["S", "6c", 0, 0, 0.2534], ["S", "18h", 0.1565, 0.8435, 0.5822]], "relaxed_in": "r²SCAN", "starting_structure": "a calculated one from the Alexandria database"}, "ground_state": {"method": "r²SCAN", "program": "dft", "energy_above_hull_meV_per_atom": 61}, "notes_on_the_results": {"notes": ["By their coarse meshes of k-points, the list's energies can be several meV off.", "This is the lowest state found from ten collinear starts. The list's distances and energies, per Np or Ti atom, are from rougher runs with fewer k-points, on the structure to which parallel spins first relaxed. With the two compared states relaxed and with the full k-points, the best other state lies 8.5 meV per Np or Ti atom higher. The list leaves out further states, from +24 up.", "Parallel spins gain 14.3 meV per Np or Ti atom by a distortion that changes the crystal's symmetry, to which an opposed order led, and the comparison allows for that. Much of that gain may come from another filling of the f orbitals, and not from the atoms' moves.", "A distortion to a lower symmetry shifts atoms by up to 0.03 Å, which is averaged out in the structure that is given. Before that averaging, Ti has 6 S (4 at 2.59 and 2 at 2.63 Å).", "It is a half-metal, with its gap in the minority spin. r²SCAN puts the filled 5f levels of neptunium too high and the empty ones too low, which can close a gap, and then makes its magnetic order and spin polarisation unreliable.", "The ground state's bands, in r²SCAN, touch or overlap only slightly, and that functional can close a real gap.", "Spin–orbit coupling takes the ground state's density of states at the Fermi level from 0.10 to 0.19 per eV per atom."]}}